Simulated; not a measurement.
{"formula": "Ti2AlO", "space_group": "P6_3/mmc", "property": "Bader charges", "method": {"name": "r²SCAN, with Bader's analysis of the density", "program": "our DFT code", "known_error": "In our tests on over 100 crystals, our DFT code's and VASP's mean charges of an element differed by 0.01 e in the median, and by about 0.3 e at most, in perchlorates, where our DFT code's match a calculation with all the electrons."}, "notes": ["A Bader charge is not an oxidation state: in a salt it's usually smaller, and in an alloy it also counts how the atoms share the space.", "Our own script averages the atoms' charges, and gives any maximum of the density on a bond between two like atoms of a non-metal or metalloid to those atoms.", "Electrons between the atoms, as in an electride, count as an atom's unless the density has a maximum there."], "values": {"mean_charges_e": {"Ti": 1.11, "Al": -0.76, "O": -1.45}, "mean_basin_volumes_Å3": {"Ti": 11.1, "Al": 18.8, "O": 10.1}}, "structure": {"cell": {"a": 2.892, "c": 14.132}, "sites": [["Ti", "4f", "1/3", "2/3", 0.5937], ["Al", "2c", "1/3", "2/3", 0.25], ["O", "2a", 0, 0, 0]], "relaxed_in": "r²SCAN", "starting_structure": "a calculated one, made by putting other elements into a structure from the Materials Project or the Crystallography Open Database and relaxing it with the learned potential PET-OMat"}, "ground_state": {"method": "r²SCAN", "program": "our DFT code", "energy_above_hull_meV_per_atom": 64, "magnetic_order": "none"}, "run_times": {"this_property": ["Our DFT code, r²SCAN single point with Bader charges (8 atoms, 1,156 k-points): 19 s on 4 vCPUs (AMD EPYC)."]}}